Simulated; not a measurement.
{"formula": "Zr3N4", "space_group": "Fd-3m", "property": "band gap under pressure", "method": {"name": "r²SCAN, from cells of slightly less and more volume with the shape and atoms relaxed, at 0 K", "program": "dft", "known_error": "In our tests of r²SCAN on nine mostly stiff crystals without moments, the gap's dE/d ln V was on average 1.0 eV from the measured one and its dE/dP 7 meV per GPa, though a soft crystal's error per GPa can be many times that."}, "caution": "The crystal's structure or ground state is in some doubt; see the notes after the results.", "structure": {"origin_choice": 2, "cell": {"a": 9.138}, "sites": [["Zr", "8a", 0.125, 0.125, 0.125], ["Zr", "16d", 0.5, 0.5, 0.5], ["N", "32e", 0.2579, 0.2579, 0.2579]], "relaxed_in": "r²SCAN", "starting_structure": "a calculated one from the Materials Project"}, "values": {"gap_slope_with_pressure_meV_per_GPa": -6.4, "gap_slope_with_log_volume_eV": 1.38, "least_direct_gap_slope_with_log_volume_eV": 1.25, "hydrostatic_bulk_modulus_GPa": 216}, "measured": ["Measured on Zr3N4 (cubic, I-43d): bulk modulus 224 GPa.", "Measured on Zr3N4 (I-43d): bulk modulus 213 GPa (equation of state).", "Measured on Zr3N4 (cubic (c-Zr3N4), I-43d): bulk modulus 219 GPa."], "ground_state": {"method": "r²SCAN", "program": "dft", "energy_above_hull_meV_per_atom": 43, "band_gap_eV": 0.97, "magnetic_order": "none"}, "notes_on_the_results": {"notes": ["With 2% less and more volume (steps of 0.02 in ln V), and the shape and atoms relaxed, the pressure changes by +4.50 and −4.15 GPa, which is a bulk modulus of 216 GPa.", "The r²SCAN gap changes by −29 meV when squeezed and by +26 meV when stretched, so dE/d ln V is 1.38 eV and dE/dP is −6.4 meV per GPa.", "The least direct gap changes by −27 meV when squeezed and by +23 meV when stretched, so its dE/d ln V is 1.25 eV and its dE/dP is −5.8 meV per GPa.", "The remaining notes are on the crystal's structure and ground state.", "The crystal lies 43 meV per atom above another structure of this formula, one from the Materials Project in space group Pnma.", "At its size, the gap in r²SCAN is typically 20 to 40% too narrow, by our tests, and can be under half the real one."]}, "run_times": {"this_property": ["r²SCAN relaxation in a fixed cell, 3 runs (14 atoms, 6×6×6 k-mesh): from 13 s (1 step) to 17 s (3 steps) on 4 vCPUs (AMD EPYC), summing to 46 s.", "r²SCAN single point with band energies, 3 runs (14 atoms, 5×5×5 k-mesh, bands at 22 k-points): 9 s each on 4 vCPUs (AMD EPYC), summing to 27 s.", "Together these used 4.9 vCPU-minutes."]}}